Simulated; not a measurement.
{"series": "on several surfaces: first W(CO)₆ dissociates at its bond to CO; and in this step the fragment gives CO to the face", "what_changes": "the surface", "about": "These values are gathered from the members' own records, and the series may have further members that aren't given here. A pair of members is compared in the methods that have both. The methods disagree on it if two put it in opposite orders, each by more than any stated margin, and it's otherwise too close to tell if one is within that margin. Signs are counted likewise. A percentage is null where the mean size is within the margin. Agreement between methods doesn't show that they're right.", "quantities": [{"quantity": "the barrier from the lowest earlier minimum on the surface to the saddle, in eV", "methods_and_checks": [{"for": ["bare Al(111)", "bare Cu(111)", "bare Ir(111)", "bare Mo(110)", "bare Pt(111)", "bare Ru(0001)", "bare Ta(110)", "bare W(110)"], "about": "Plane-wave PAW DFT on slabs in the DFT code, with no zero-point terms. A learned potential proposed the structures, r²SCAN+rVV10 converged them, and any other method is a single point on those. This sort of step hasn't been checked against measurements. Where 17 of our saddles' energies from the gas were set against experiments, mostly for small molecules on silicon and metals, r²SCAN+rVV10 was off by 0.38 eV on average (70% of their mean size), and too low in 16. On the same structures the error was 0.30 eV (55%) in rev-vdW-DF2, 0.28 eV (51%) in RPBE. RPBE has no dispersion term, so can put a state that dispersion binds, as it does a large adsorbed molecule, far too high. The methods' agreement is therefore also counted without it."}, {"for": ["bare Co(0001)", "bare Rh(111)"], "about": "Plane-wave PAW DFT on slabs in the DFT code, with no zero-point terms. A learned potential proposed the structures, r²SCAN+rVV10 converged them, and any other method is a single point on those. This sort of step hasn't been checked against measurements. Where 17 of our saddles' energies from the gas were set against experiments, mostly for small molecules on silicon and metals, r²SCAN+rVV10 was off by 0.38 eV on average (70% of their mean size), and too low in 16. On the same structures the error was 0.30 eV (55%) in rev-vdW-DF2, 0.28 eV (51%) in RPBE. The methods' agreement is therefore also counted without them."}], "members": [{"member": "bare Al(111)", "r²SCAN+rVV10": 0.57, "rev-vdW-DF2": 0.56, "RPBE": 0.69}, {"member": "bare Co(0001)", "note": "Its own record lists a doubt. Its saddle is very loose, or another motion's.", "r²SCAN+rVV10": 0.42, "rev-vdW-DF2": 0.45, "RPBE": 0.26}, {"member": "bare Cu(111)", "r²SCAN+rVV10": 0.7, "rev-vdW-DF2": 0.78, "RPBE": 0.81}, {"member": "bare Ir(111)", "note": "A path with no barrier was found."}, {"member": "bare Mo(110)", "note": "Only a part of the step has a saddle."}, {"member": "bare Pt(111)", "note": "Its own record lists a doubt.", "r²SCAN+rVV10": 0.18, "rev-vdW-DF2": 0.21, "RPBE": 0.11}, {"member": "bare Rh(111)", "note": "No saddle was found, and the barrier is unknown."}, {"member": "bare Ru(0001)", "note": "Its own record lists a doubt. Its saddle is very loose, or another motion's.", "r²SCAN+rVV10": 0.33, "rev-vdW-DF2": 0.32, "RPBE": 0.16}, {"member": "bare Ta(110)", "note": "Its own record says why its value may be off, so it's left out here."}, {"member": "bare W(110)", "r²SCAN+rVV10": 0.28, "rev-vdW-DF2": 0.26, "RPBE": 0.15}], "agreement": {"margin": 0.03, "rev-vdW-DF2 against r²SCAN+rVV10": {"on_each_member's_sign": {"agree": 6, "disagree": 0}, "on_each_pair's_order": {"agree": 15, "disagree": 0}, "mean_difference": 0.0167, "mean_absolute_difference_as_percent_of_the_mean_size": 7.3, "mean_absolute_difference_in_changes_between_members_as_percent_of_their_mean_size": 18.5}, "RPBE against r²SCAN+rVV10": {"on_each_member's_sign": {"agree": 6, "disagree": 0}, "on_each_pair's_order": {"agree": 14, "disagree": 0, "too_close_to_tell": 1}, "mean_difference": -0.05, "mean_absolute_difference_as_percent_of_the_mean_size": 30.6, "mean_absolute_difference_in_changes_between_members_as_percent_of_their_mean_size": 65.2}}}, {"quantity": "the largest rise on the whole way from the reactants to the products, any desorption included, in eV", "methods_and_checks": [{"for": ["bare Al(111)", "bare Cu(111)", "bare Ir(111)", "bare Mo(110)", "bare Pt(111)", "bare Ru(0001)", "bare Ta(110)", "bare W(110)"], "about": "Plane-wave PAW DFT on slabs in the DFT code, with no zero-point terms. A learned potential proposed the structures, r²SCAN+rVV10 converged them, and any other method is a single point on those. This sort of step hasn't been checked against measurements. Where 17 of our saddles' energies from the gas were set against experiments, mostly for small molecules on silicon and metals, r²SCAN+rVV10 was off by 0.38 eV on average (70% of their mean size), and too low in 16. On the same structures the error was 0.30 eV (55%) in rev-vdW-DF2, 0.28 eV (51%) in RPBE. RPBE has no dispersion term, so can put a state that dispersion binds, as it does a large adsorbed molecule, far too high. The methods' agreement is therefore also counted without it."}, {"for": ["bare Co(0001)", "bare Rh(111)"], "about": "Plane-wave PAW DFT on slabs in the DFT code, with no zero-point terms. A learned potential proposed the structures, r²SCAN+rVV10 converged them, and any other method is a single point on those. This sort of step hasn't been checked against measurements. Where 17 of our saddles' energies from the gas were set against experiments, mostly for small molecules on silicon and metals, r²SCAN+rVV10 was off by 0.38 eV on average (70% of their mean size), and too low in 16. On the same structures the error was 0.30 eV (55%) in rev-vdW-DF2, 0.28 eV (51%) in RPBE. The methods' agreement is therefore also counted without them."}], "members": [{"member": "bare Al(111)", "r²SCAN+rVV10": 0.57, "rev-vdW-DF2": 0.56, "RPBE": 0.69}, {"member": "bare Co(0001)", "note": "Its own record lists a doubt. Its saddle is very loose, or another motion's.", "r²SCAN+rVV10": 0.42, "rev-vdW-DF2": 0.45, "RPBE": 0.26}, {"member": "bare Cu(111)", "r²SCAN+rVV10": 0.7, "rev-vdW-DF2": 0.78, "RPBE": 0.81}, {"member": "bare Ir(111)", "note": "No saddle was found. Its own record lists a doubt.", "r²SCAN+rVV10": 0.0}, {"member": "bare Mo(110)", "note": "Its own record lists a doubt. ", "r²SCAN+rVV10": 0.56, "rev-vdW-DF2": 0.49, "RPBE": 0.47}, {"member": "bare Pt(111)", "note": "Its own record lists a doubt.", "r²SCAN+rVV10": 0.18, "rev-vdW-DF2": 0.21, "RPBE": 0.11}, {"member": "bare Rh(111)", "note": "No saddle was found, and the barrier is unknown."}, {"member": "bare Ru(0001)", "note": "Its own record lists a doubt. Its saddle is very loose, or another motion's.", "r²SCAN+rVV10": 0.33, "rev-vdW-DF2": 0.32, "RPBE": 0.16}, {"member": "bare Ta(110)", "note": "Its own record says why its value may be off, so it's left out here."}, {"member": "bare W(110)", "r²SCAN+rVV10": 0.28, "rev-vdW-DF2": 0.26, "RPBE": 0.15}], "agreement": {"margin": 0.03, "rev-vdW-DF2 against r²SCAN+rVV10": {"on_each_member's_sign": {"agree": 7, "disagree": 0}, "on_each_pair's_order": {"agree": 20, "disagree": 0, "too_close_to_tell": 1}, "mean_difference": 0.00429, "mean_absolute_difference_as_percent_of_the_mean_size": 8.2, "mean_absolute_difference_in_changes_between_members_as_percent_of_their_mean_size": 24.9}, "RPBE against r²SCAN+rVV10": {"on_each_member's_sign": {"agree": 7, "disagree": 0}, "on_each_pair's_order": {"agree": 19, "disagree": 0, "too_close_to_tell": 2}, "mean_difference": -0.0557, "mean_absolute_difference_as_percent_of_the_mean_size": 28.0, "mean_absolute_difference_in_changes_between_members_as_percent_of_their_mean_size": 62.0}}}, {"quantity": "the reaction energy, in eV"}]}